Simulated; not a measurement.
{"defect": "a vacancy of O", "passivant": "N", "place": "0.1 Å into the amorphous Al₂O₃ from interface 1, the upper cation-terminated (001) face of GaAs under Al₂O₃", "stack": "Al₂O₃ on Ga-terminated GaAs(001)", "series": ["the passivants of one O vacancy (at O107, a vacancy of O) in a stack of Al₂O₃ on Ga-terminated GaAs(001), by the passivant"], "model": "The clean cell has 257 atoms and is 11.3 × 11.3 Å in the plane. It repeats 18 Å of GaAs and 13 Å of amorphous Al₂O₃, with no vacuum. The cell is a periodic stack of 18 Å of GaAs(001), at its own r²SCAN lattice in the plane, and 13 Å of amorphous Al₂O₃, of about 3.2 g/cm³. The channel's two faces have 31 Ga–O and 2 Ga–H bonds. The film has just enough oxygen to close every shell. The learned potentials NEP89 and PET-MAD melted the film and cooled it over about 140 ps, with restraints that kept the faces' chosen bonds, the layers and a small dipole, and kept it from crystallising. It was chosen from several such quenches for a clean gap and a weak field in the channel, in r²SCAN. r²SCAN made and undid 24 defects in it, to let it settle, and relaxed its atoms and its period. A real interface has many local structures, and this is only one model.", "method": "Plane-wave PAW DFT in our DFT code, with waves that fade out about a cutoff of 510 eV and end at 561, the one k-point (¼, ¼, ¼) and 0.01 eV of Gaussian smearing. The meta-GGA r²SCAN and the screened hybrid HSE06 each relaxed all the atoms, at a fixed lattice. The learned potential PET-MAD, which knows no charge, relaxed 56 starts of the bare defect and 48 with the passivant, and proposed their forms. Rough neutral single points, and then the relaxed states' orbitals, suggested which charges could be stable with the Fermi level between about -1.6 and 2.7 eV on HSE06's scale below. No charge past ±4 was tried, nor past ±2 in a cell that differs from the clean one only by an O atom or an added H. r²SCAN relaxed the likeliest forms, and any that were built by rule, with the charge +2, +1, 0, −1 or −2 when bare and +1, 0 or −1 with the passivant. In each charge that the bare defect or the passivated one held, it also relaxed any new form among the lowest two that another learned potential found from those forms and 32 or more distortions. For the bare and the passivated defect that search had two rounds, whose starts and forms are counted together, repeats included. The second had more and other distortions, and handed up to twice as many forms to r²SCAN. HSE06 relaxed the lowest of them, and further starts. Each charge's lowest state was then solved again with a free spin and a search for lower electronic states. A charge counts only if it stays at the defect, and its periodic images are removed by this study's own solution of Komsa and Pasquarello's model for layered dielectrics. The single points are only of the charges that HSE06 holds. So small a cell can't show a shallow level. A layer's band edges are calculated apart, in the same functional on a k-mesh, and lined up by the potential at its inner atoms. They are the bulk material's, and lack a thin layer's confinement, though a monolayer's are those of the lone sheet. A crystal's have r²SCAN's shift from spin–orbit coupling, which nothing else has, and a glass's lie in the tails of its bands. No energy has vibrations or temperature.", "known_errors": "Against 10 measured activation energies of H₂'s reaction with dangling bonds and of the H's loss, with zero-point terms, HSE06 was 0.35 eV off on average (16% of their size). That missed our marks, but beat predicting no change between like cases. The others' mean misses were: HISS 0.36 eV (17%), r²SCAN 0.39 eV (18%). At the Si and Ge of a channel, its barriers counted from H₂ in the gas were on average 0.33 eV too low (21%), and its energies to free an H atom 0.48 eV too high (18%). Some of the measured barriers count from H₂ dissolved in the oxide, which could move that first error by 0.1 eV (6%) either way. Those are all in Si, SiGe, SiC or SiO₂, and no other material's, passivant's or step's energy was checked. r²SCAN's anharmonic X–H stretches were on average 2.6% from 12 measured ones, some of them on free surfaces. That failed our check, as it did no better between like cases than predicting no change. Against 10 measured levels of dangling bonds at Si and SiC under SiO₂, HSE06 was 0.58 eV off on average (28% of the gap). That failed our check, as it did no better between like cases than predicting no change. On Si its +1/0 levels were on average 0.31 eV too low (28%), and its 0/−1 levels 0.13 eV too high (12%). On SiC those of a C adatom over a second-layer C, which may not be the measured centre, were 2.01 eV too high (62%). Against 46 measured levels of main-group defects in bulk crystals, placed in the middle of such stacks' channels, HSE06 gave a value for 43, and was 0.13 eV off on average (7% of the gap). That missed our marks, but beat predicting no change between like cases. Against 24 measured levels of transition metals placed likewise, HSE06 was 0.18 eV off on average (13% of the gap). That passed our check. Against 9 measured levels in insulators, which are less surely assigned, HSE06 gave a value for 7, and was 0.54 eV off on average (8% of the insulator's calculated gap), mostly too low. That missed our marks, but beat predicting no change between like cases. Against 36 measured valence offsets at insulators, HSE06 was 0.73 eV off on average (36% of their size), mostly too low. That missed our marks, but beat predicting no change between like cases. HSE06's isotropic hyperfine couplings were a median of 22% from 9 measured ones. That missed our marks, but beat predicting no change between like cases. This stack's HSE06 barrier for holes from GaAs into amorphous Al₂O₃, as a mean over its interfaces, is 0.04 eV (1%) under the median of 3 laboratories' measurements, which span 0.7 eV. This stack's HSE06 barrier for electrons from the valence edge of GaAs into amorphous Al₂O₃, as a mean over its interfaces, is 0.83 eV (24%) under the median of 2 laboratories' measurements. A 4×4 k-mesh moved r²SCAN's formation energies of seven defects by up to 0.03 eV (about 1%) in a stack on Si that is 12 Å wide, and a Si vacancy's by 0.18 eV (about 5%) in one of 11 Å. The search for forms had one round unless the method says two, and it can miss a lower one, above all in a glass. After one round, a harder search put some charge over 0.1 eV lower in r²SCAN in 18 of 70 random defects, by 0.55 eV on average (19% of those formation energies) and up to 1.3. After two, a third round did so in 8 of 50 others, by 0.47 eV on average (23% of those formation energies) and up to 1.0. A state with fewer than two unpaired electrons had our DFT code's light search for lower electronic states, and its standard one lowered none of 180 such states. In 139 defects, VASP's r²SCAN levels on the same structures differed by 0.02 eV on average (0.8% of the first layer's HSE06 gap). In 73 cases drawn at random, a wider search from another seed found a passivated form over 0.1 eV lower in r²SCAN for 21, by up to 3.44 eV (74% of its binding energy). In 69 cases, VASP's r²SCAN binding energy on the same structures differed by 0.03 eV on average (0.5%).", "notes": ["Bare: In HSE06 these atoms have left their sites in the clean stack, by up to 1.9 Å: in charge +2, Ga100, Al175 and Al201. The energies and levels of such a charge include that rearrangement.", "Bare: In charge 0 the atoms ended in different forms in HSE06 and r²SCAN, so part of their difference is one of structure.", "Bare: In HSE06's charge +2, +1 and 0 the stack has rebonded well beyond the defect, and an atom over 5 Å away has moved by over 1 Å. Its energy and levels include that rearrangement.", "Bare: No vacancy was annealed. An ionic glass can close up around an ionised one, so charge +2 may reach lower forms, which would raise its levels. In two bulk cells of amorphous IGZO, anneals gained 0.5 to 0.9 eV, though much of that may have been the glass's own ageing.", "Bare: The defect may have further levels in its own layer's wider gap, since a charge whose orbital lies in the bands of GaAs can't be kept on it here.", "Bare: A level within about 1 eV of an edge of amorphous Al₂O₃ may be that of a carrier which the glass traps by itself, beside the defect.", "Bare: At a level outside the gap of GaAs, one of the two charges would in time give its carrier to those bands. It stays at the defect here, since this thin cell's gap is wider or its own atoms hold it.", "With the passivant: The defect may have further levels in its own layer's wider gap, since a charge whose orbital lies in the bands of GaAs can't be kept on it here."], "conventions": "Edges, levels and orbitals count from each functional's own valence edge of GaAs, where that layer comes nearest to the bare defect. A built-in field makes that edge vary with depth, which moves any energy that changes the charge. A binding energy is what it takes to remove the passivant, and a reaction energy is negative where passivation gives energy off. An energy at an edge or at mid-gap has the Fermi level there in GaAs, and each defect in its lowest held charge. Atoms keep their numbers in the clean stack, added ones follow those, and z runs across the layers. Each near atom is at its periodic image nearest the defect, so a bond may cross the cell's edge. An IAO charge is an atom's charge in our DFT code's intrinsic atomic orbitals.", "band_edges_eV": {"HSE06": {"GaAs": {"valence": 0.0, "conduction": 1.25}, "amorphous Al₂O₃": {"valence": -2.76, "conduction": 2.67}}, "HISS": {"GaAs": {"valence": 0.0, "conduction": 1.62}, "amorphous Al₂O₃": {"valence": -3.27, "conduction": 3.24}}, "TASK": {"GaAs": {"valence": 0.0, "conduction": 1.56}, "amorphous Al₂O₃": {"valence": -2.35, "conduction": 3.77}}, "r²SCAN": {"GaAs": {"valence": 0.0, "conduction": 0.85}, "amorphous Al₂O₃": {"valence": -2.14, "conduction": 2.23}}, "G₀W₀ from HSE06, in the bulk crystal, on HSE06's scale, with no like correction to the defect's levels": {"known_error": "G₀W₀'s edges aren't shown to be better than the hybrids'. It has no vertex terms or vibrations, its gap of Si is 1.41 eV, or 26% over the 1.12 measured at room temperature, and a start from r²SCAN made seven crystals' gaps 6 to 15% narrower.", "GaAs": {"valence": -0.58, "conduction": 0.91}}}, "binding_energy_eV": {"against a free N atom": {"with both in charge 0": {"HSE06": 4.97, "HISS": 4.92, "r²SCAN": 5.32}, "with both in charge −1": {"HSE06": 7.07, "HISS": 7.28, "r²SCAN": 7.05}, "at the valence edge": {"HSE06": 2.39, "HISS": 1.95, "r²SCAN": 3.22}, "at mid-gap": {"HSE06": 4.23, "HISS": 4.22, "r²SCAN": 4.5}, "at the conduction edge": {"HSE06": 6.11, "HISS": 6.37, "r²SCAN": 5.78}}}, "reaction_energy_at_mid-gap_eV": {"exchanging atoms with N₂ molecules": {"r²SCAN": 0.29}}, "effect on the gap of GaAs": {"bare, it has the charge +2 across the gap, as a fixed charge or an ionised donor; with the passivant, it has a deep level in the gap": ["HSE06"], "bare, it has a deep level in the gap; with the passivant, it has a deep level in the gap": ["HISS"], "bare, it has a deep level in the gap; with the passivant, it has the charge −1 across the gap, as a fixed charge or an ionised acceptor": ["TASK"], "bare, it has the charge +2 across the gap, as a fixed charge or an ionised donor; with the passivant, it has the charge −1 across the gap, as a fixed charge or an ionised acceptor": ["r²SCAN"]}, "lowest_held_charges_as_the_Fermi_level_rises_through_that_gap": {"bare": {"HSE06": ["+2"], "HISS": ["+2", "0"], "TASK": ["+2", "0"], "r²SCAN": ["+2"]}, "passivated": {"HSE06": ["0", "−1"], "HISS": ["0", "−1"], "TASK": ["−1"], "r²SCAN": ["−1"]}}, "charge_transition_levels_eV": {"bare": {"+2/+1, which are never the lowest together in HSE06": {"HSE06": 1.61, "TASK": 1.05, "r²SCAN": 1.35}, "+2/0": {"r²SCAN": 1.1}, "+1/0, which are never the lowest together in HSE06": {"HSE06": 0.98, "HISS": 1.27, "TASK": 0.93, "r²SCAN": 0.85}, "0/−1, which are never the lowest together in HSE06": {"r²SCAN": 1.64}, "0/−2": {"HSE06": 1.79, "HISS": 2.1, "TASK": 1.69, "r²SCAN": 1.42}, "−1/−2, which are never the lowest together in HSE06": {"HSE06": 1.46, "HISS": 1.68, "TASK": 1.53, "r²SCAN": 1.2}}, "passivated": {"0/−1": {"HSE06": 0.03, "HISS": 0.16, "TASK": 0.0, "r²SCAN": -0.09}}}, "agreement_of_the_functionals": {"spread_of_the_binding_energy_at_mid-gap": "0.28 eV, or 7% of HSE06's binding energy", "all_give_the_reaction_with_the_elements_one_sign": true}, "bare_at_mid-gap_in_HSE06": [{"charge": "+2", "net_spin_moment_mu_B": 0, "atoms": [{"atom": "Al172", "bonds_angstrom": {"O109": 1.733, "O206": 1.77, "O116": 1.808, "O234": 1.813}, "bond_angles_degrees": [94.8, 97.4, 109.2, 110.2, 119.2, 121.6], "iao_charge": 1.36, "iao_charge_in_the_clean_stack": 1.33}, {"atom": "Ga99", "bonds_angstrom": {"O111": 1.879, "O114": 1.961, "As89": 2.454, "As96": 2.579}, "bond_angles_degrees": [78.7, 98.1, 105.8, 110.4, 128.9, 139.7], "iao_charge": 0.69, "iao_charge_in_the_clean_stack": 0.68}, {"atom": "Ga100", "bonds_angstrom": {"O112": 1.888, "O113": 1.927, "O222": 1.959, "As91": 2.422}, "bond_angles_degrees": [81.1, 81.3, 92.2, 103.1, 130.3, 147.4], "iao_charge": 0.83, "iao_charge_in_the_clean_stack": 0.82}, {"atom": "As92", "bonds_angstrom": {"Ga103": 2.381, "Ga87": 2.424, "Ga84": 2.433}, "bond_angles_degrees": [97.5, 100.9, 106.0], "iao_charge": -0.19, "iao_charge_in_the_clean_stack": -0.12}, {"atom": "O112", "bonds_angstrom": {"Al201": 1.801, "Ga100": 1.888, "Al175": 1.935}, "bond_angles_degrees": [92.0, 92.9, 94.5], "iao_charge": -0.87, "iao_charge_in_the_clean_stack": -0.86}, {"atom": "Al137", "bonds_angstrom": {"O211": 1.746, "O106": 1.784, "O251": 1.798, "O179": 1.799}, "bond_angles_degrees": [93.9, 98.2, 105.9, 109.1, 115.1, 128.5], "iao_charge": 1.35, "iao_charge_in_the_clean_stack": 1.29}, {"atom": "O113", "bonds_angstrom": {"Al175": 1.751, "Ga101": 1.85, "Ga100": 1.927}, "bond_angles_degrees": [97.7, 125.4, 131.0], "iao_charge": -0.8, "iao_charge_in_the_clean_stack": -0.85}, {"atom": "Al201", "bonds_angstrom": {"O222": 1.786, "O112": 1.801, "O227": 1.802, "O234": 1.879, "O237": 1.99}, "iao_charge": 1.33, "iao_charge_in_the_clean_stack": 1.27}], "distances_across_the_defect_angstrom": {"Al172–Ga100": 4.2, "Al172–Ga99": 5.22, "Ga99–Ga100": 6.2}, "new_bonds_angstrom": {"Ga99–O114": 1.96, "Ga100–O113": 1.93, "O112–Al175": 1.94, "O140–Al203": 2.14, "Al159–O164": 2.01, "Al159–O256": 1.85, "O168–Al170": 1.87, "O168–Al215": 1.94, "O171–Al185": 2.03, "Al172–O206": 1.77, "Al175–O251": 1.84, "O189–Al226": 1.83, "Al200–O233": 2.21, "Al201–O234": 1.88}, "broken_bonds_angstrom": {"As92–Ga100": 3.12, "O112–Al137": 2.84, "O113–Al201": 3.43, "O114–Al200": 3.72, "Al141–O214": 2.63, "Al159–O234": 3.68, "O160–Al217": 2.84, "O168–Al192": 3.2, "Al175–O233": 3.23, "Al180–O208": 2.59, "Al181–O211": 2.55, "O189–Al240": 3.37, "Al201–O251": 3.41, "O206–Al215": 3.01}, "largest_move_of_a_host_atom_angstrom": {"within 5 Å": 1.56, "beyond": 1.92}, "included_correction_for_periodic_images_eV": 0.16}], "passivated_in_HSE06": [{"charge": "0", "net_spin_moment_mu_B": 1, "atoms": [{"atom": "N258", "bonds_angstrom": {"Al172": 1.871, "Ga100": 1.923, "Ga99": 1.969}, "bond_angles_degrees": [106.4, 125.0, 128.6], "iao_charge": -0.68}, {"atom": "Ga100", "bonds_angstrom": {"O112": 1.863, "N258": 1.923, "As92": 2.366, "As91": 2.683}, "bond_angles_degrees": [82.5, 101.3, 103.0, 115.9, 126.2, 128.9], "iao_charge": 0.66, "iao_charge_in_the_clean_stack": 0.82}, {"atom": "O222", "bonds_angstrom": {"Al201": 1.81, "Al172": 1.826, "Al215": 1.827}, "bond_angles_degrees": [91.3, 134.3, 134.4], "iao_charge": -0.9, "iao_charge_in_the_clean_stack": -0.87}, {"atom": "O116", "bonds_angstrom": {"Al246": 1.736, "Ga104": 1.81}, "bond_angles_degrees": [125.1], "iao_charge": -0.86, "iao_charge_in_the_clean_stack": -0.84}, {"atom": "Al172", "bonds_angstrom": {"O234": 1.774, "O109": 1.777, "O222": 1.826, "N258": 1.871}, "bond_angles_degrees": [87.0, 100.5, 105.6, 110.6, 121.5, 123.8], "iao_charge": 1.28, "iao_charge_in_the_clean_stack": 1.33}], "new_bonds_angstrom": {"Ga99–N258": 1.97, "Ga100–N258": 1.92, "Al172–O222": 1.83, "Al172–N258": 1.87}, "broken_bonds_angstrom": {"Ga100–O222": 3.09, "O116–Al172": 2.93}, "largest_move_of_a_host_atom_angstrom": {"within 5 Å": 1.03, "beyond": 0.21}, "hirshfeld_spins": {"N258": 0.65, "As91": 0.1}, "hyperfine_couplings_MHz": [{"atom": "As91", "isotope": "As-75", "isotropic": 117.4, "principal_values": [77.2, 81.1, 193.8]}, {"atom": "Ga100", "isotope": "Ga-69", "isotropic": -107.7, "principal_values": [-113.0, -107.9, -102.2]}, {"atom": "N258", "isotope": "N-14", "isotropic": 30.2, "principal_values": [-5.1, -4.8, 100.6]}, {"atom": "Ga82", "isotope": "Ga-69", "isotropic": 27.7, "principal_values": [14.4, 15.4, 53.3]}], "localised_orbitals": [{"eV": 0.54, "spin": "down", "filling": 0.0, "share_on_the_near_atoms": 0.83, "largest_shares": {"N258": 0.56, "As91": 0.1}}], "included_correction_for_periodic_images_eV": 0.0}, {"charge": "−1", "net_spin_moment_mu_B": 0, "atoms": [{"atom": "N258", "bonds_angstrom": {"Al172": 1.811, "Ga100": 1.858, "Ga99": 1.863}, "bond_angles_degrees": [114.9, 117.8, 127.2], "iao_charge": -0.99}, {"atom": "Ga100", "bonds_angstrom": {"N258": 1.858, "O112": 1.917, "As92": 2.454, "As91": 2.698}, "bond_angles_degrees": [85.9, 93.1, 93.7, 122.9, 129.2, 130.0], "iao_charge": 0.73, "iao_charge_in_the_clean_stack": 0.82}, {"atom": "O222", "bonds_angstrom": {"Al201": 1.722, "Al215": 1.735}, "bond_angles_degrees": [138.5], "iao_charge": -0.93, "iao_charge_in_the_clean_stack": -0.87}, {"atom": "Al181", "bonds_angstrom": {"O255": 1.769, "O233": 1.801, "O110": 1.888, "O242": 1.91}, "bond_angles_degrees": [86.3, 90.8, 100.7, 106.0, 122.0, 145.4], "iao_charge": 1.35, "iao_charge_in_the_clean_stack": 1.32}, {"atom": "O211", "bonds_angstrom": {"Al150": 1.779, "Al137": 1.837, "Al147": 2.071}, "bond_angles_degrees": [95.5, 111.5, 141.8], "iao_charge": -0.9, "iao_charge_in_the_clean_stack": -0.89}, {"atom": "Al192", "bonds_angstrom": {"O111": 1.844, "O168": 1.875, "O135": 1.887, "O189": 1.935, "O110": 2.053}, "iao_charge": 1.3, "iao_charge_in_the_clean_stack": 1.28}, {"atom": "O255", "bonds_angstrom": {"Al181": 1.769, "Al149": 1.772, "Al150": 1.967}, "bond_angles_degrees": [104.1, 110.3, 137.8], "iao_charge": -0.9, "iao_charge_in_the_clean_stack": -0.88}], "new_bonds_angstrom": {"Ga99–N258": 1.86, "Ga100–N258": 1.86, "Al147–O211": 2.07, "Al172–N258": 1.81}, "broken_bonds_angstrom": {"Ga100–O222": 2.79, "Al181–O211": 2.63, "Al192–O255": 2.58}, "largest_move_of_a_host_atom_angstrom": {"within 5 Å": 0.51, "beyond": 0.36}, "included_correction_for_periodic_images_eV": 0.05, "near_atoms_angstrom": {"N258": [-0.26, -0.01, -0.04], "Ga100": [1.48, 0.53, -0.4], "Al172": [-1.32, 1.11, 0.9], "Ga99": [-1.08, -1.6, -0.57], "O135": [0.71, -1.2, 2.46], "O222": [0.82, 2.39, 1.58], "As91": [0.37, 2.31, -2.09], "O112": [2.96, 0.72, 0.8], "O234": [-1.31, 0.9, 2.72], "O111": [-1.45, -2.63, 0.97], "O116": [-3.09, 0.45, 0.93], "O109": [-1.51, 2.84, 0.56], "As96": [-2.78, -0.6, -2.1], "Al192": [-0.05, -2.9, 2.15], "Al240": [-0.61, -0.58, 3.51], "As92": [2.86, -0.51, -2.15], "Al201": [2.45, 1.98, 1.95], "Ga83": [-1.29, 0.98, -3.35], "As89": [0.06, -3.33, -1.93], "Al150": [2.33, -1.06, 3.17], "Al215": [-0.25, 3.74, 1.72], "O110": [1.51, -3.84, 1.2], "O189": [-1.05, -2.31, 3.7], "O211": [3.92, -1.4, 2.45], "Al137": [4.64, 0.1, 1.67], "O255": [2.16, -3.0, 3.47], "O168": [-1.01, -4.47, 2.49], "Al181": [3.08, -3.89, 2.25], "Al149": [1.8, -3.14, 5.2], "Al147": [-5.59, -2.29, 2.88], "O242": [4.99, -3.88, 2.21], "O233": [3.08, -5.61, 2.78]}}], "higher_forms_with_the_passivant": {"charge 0": {"HSE06": [{"eV_higher": 0.04, "net_spin_moment_mu_B": 1, "new_bonds_angstrom": {"Ga99–N258": 1.96, "Ga100–N258": 1.95, "Al172–N258": 1.88}}], "r²SCAN": [{"eV_higher": 0.06, "net_spin_moment_mu_B": 1, "new_bonds_angstrom": {"Ga99–N258": 1.89, "Ga100–O135": 2.1, "Ga100–N258": 1.83, "Al172–N258": 1.81}, "broken_bonds_angstrom": {"As91–Ga100": 3.61, "As92–Ga100": 3.29}}]}, "charge −1": {"r²SCAN": [{"eV_higher": 0.61, "net_spin_moment_mu_B": 0, "new_bonds_angstrom": {"As91–Al172": 2.71, "As92–Al172": 2.76, "Ga99–N258": 1.87, "Ga100–O109": 1.86, "Ga100–O116": 1.92, "Ga100–O234": 1.93, "Ga100–N258": 1.84, "O112–Al172": 1.83, "Al172–O222": 1.94, "Al172–N258": 1.83}, "broken_bonds_angstrom": {"As91–Ga100": 3.67, "As92–Ga100": 5.26, "Ga100–O112": 4.49, "Ga100–O222": 2.91, "O109–Al172": 3.47, "O116–Al172": 4.76, "Al172–O234": 3.84}}]}}, "charges_tried_and_not_held_with_the_passivant": {"HSE06": {"+1": "a hole lay in the stack's own filled states, wholly or in part"}}, "run_times": ["r²SCAN relaxation in our DFT code (257 atoms): 99 s on 16 vCPUs (AMD EPYC).", "search of the defect's forms with the learned potential PET-MAD, 4 runs (256 to 257 atoms): 297 to 354 s each on 16 vCPUs (AMD EPYC, Intel Xeon).", "r²SCAN single point with a search for lower states in our DFT code (257 atoms): 109 s on 32 vCPUs (AMD EPYC).", "r²SCAN rough single points on the proposed forms in our DFT code, 12 runs (256 to 257 atoms): 68 to 266 s each on 16 vCPUs (AMD EPYC, AMD EPYC 9755, Intel Xeon, Intel Xeon 6975P-C).", "r²SCAN relaxation in our DFT code, 67 runs (256 to 257 atoms): 13 to 38 s each on one H100.", "relaxations with a learned potential, and not DFT, 16 runs (256 to 257 atoms): 6 to 21 s each on one shared H100.", "r²SCAN single point with a search for lower states in our DFT code, 11 runs (256 to 257 atoms): 15 to 25 s each on one H100.", "HSE06 relaxation in our DFT code (257 atoms): 25 s on one H200.", "HSE06 single point with a search for lower states in our DFT code (257 atoms): 46 s on one H200.", "HSE06 relaxation in our DFT code, 15 runs (256 to 257 atoms): 19 to 69 s each on one H100.", "HSE06 single point with a search for lower states in our DFT code, 8 runs (256 to 257 atoms): 48 to 261 s each on one H100.", "HISS single point with a search for lower states in our DFT code, 7 runs (256 to 257 atoms): 62 to 82 s each on one H100.", "HISS single point with a search for lower states in our DFT code (257 atoms): 120 s on one H200.", "TASK single point with a search for lower states in our DFT code, 7 runs (256 to 257 atoms): 15 to 21 s each on one H100.", "TASK single point with a search for lower states in our DFT code (257 atoms): 106 s on 32 vCPUs (AMD EPYC)."]}